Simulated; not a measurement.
{"formula": "Cd2Sn2AsP3", "space_group": "C2", "property": "doping limits", "method": {"name": "r²SCAN+rVV10 supercells of the charged native defects, at one k-point, corrected for their size, and set against HSE06's band edges", "program": "VASP 6.6.1, with our DFT code for the band edges and the permittivity, and pydefect 0.10.1 for the correction", "known_error": "Where two crystals' limits differed by 0.75 eV or more, the one with the lower value had reached the higher measured carrier density in 26 of 26 p-type pairs, mostly against three oxides, and 36 of 47 n-type ones, and in wide gaps the limits can be too hopeful by 0.7 eV or more."}, "notes": ["The limits are from vacancies of Cd, Sn, As and P; interstitial Cd, Sn, As and P; the antisites P on Cd, P on Sn, As on Cd, As on Sn, Cd on P, Cd on As, Sn on Cd, Cd on Sn, Sn on P and Sn on As. Net charges are in brackets, with any spin. With its electrons paired, each is taken at its usual charges, or, if it has none, at growing charges of both signs, up to one that is too great for it, and beyond 4 only as far as its ions' full charges lead. Unpaired electrons are tried where one of those states has a level for them. A listed state needn't be the defect's stable one anywhere in the gap, and at a high charge may include carriers that the host traps beside it. The supercell has 48 atoms, and its images lie 11.1 Å apart. There, at one mean-value k-point, away from Γ, VASP relaxed 134 defect structures with PBEsol, and then, with r²SCAN+rVV10, each defect's best at each charge that it held. A relaxation stops, often at its first step in the second functional, once it is predicted to gain under 4 meV more in the first or 8 meV in the second, and that gain is counted. One that runs out of steps may have up to 50 meV left. The size correction (after Kumagai and Oba) uses a static permittivity of 13.9 to 14.3 by axis.", "A limit is the Fermi level at which the first of these native defects costs nothing, and says nothing of whether a dopant dissolves or is shallow."], "caution": "Some of these results are doubtful; see the notes after them.", "structure": {"cell": {"a": 13.079, "b": 5.939, "c": 5.977, "beta": 116.97}, "sites": [["Cd", "4c", 0.1297, 0, 0.8697], ["Sn", "4c", 0.1256, 0.511, 0.3785], ["As", "2a", 0, 0.2561, 0], ["P", "2b", 0, 0.751, 0.5], ["P", "4c", 0.2505, 0.2596, 0.7409]], "relaxed_in": "r²SCAN+rVV10", "starting_structure": "a calculated one from the Open Quantum Materials Database"}, "values": {"host_band_gap_eV": 0.97, "p_type_limit_above_valence_band_eV": 0.09, "n_type_limit_below_conduction_band_eV": -0.38, "growth_for_these_limits": "the best for each doping"}, "ground_state": {"method": "r²SCAN+rVV10", "program": "our DFT code", "energy_above_hull_meV_per_atom": 2, "magnetic_order": "none"}, "notes_on_the_results": {"notes": ["Aligned by the mean electrostatic potential, HSE06's valence-band top lies 0.22 eV below r²SCAN+rVV10's, and its conduction-band bottom 0.16 eV above r²SCAN+rVV10's, whose gap is 0.59 eV with the supercell's settings. These values leave out spin–orbit coupling, which narrows the ground state's gap by 0.02 eV. The chemical potentials are bounded by the crystal's competing phases, calculated in our DFT code with r²SCAN+rVV10 at 0 K. Any lower form of its own formula is ignored. These energies put the crystal 2 meV per atom above its competing phases of other formulas, which is within the functional's error, so it is taken as level with them, which narrows the chemical potentials' range or fixes them.", "p-type limit: 0.09 eV, counted from the valence-band top into the gap. With the Fermi level there, Sn on Cd (2+) costs nothing. By HSE06's edges that is too near the edge to tell whether p-type doping is hindered. This is with chemical potentials, counted from the elements at 0 K, of −0.08 eV for Cd, −0.12 eV for Sn, −0.26 eV for As and −0.23 eV for P, in equilibrium with solid CdSnAs₂ from the Materials Project, solid CdSnP₂ from the Materials Project, solid Cd₃As₂ from the Materials Project and solid CdP₂ from the Materials Project.", "In that growth, with the Fermi level at the valence-band top, the formation energies, in the order in which the donors would pin it, are −0.18 eV for Sn on Cd (2+), 0.71 eV for interstitial Cd (2+), 1.50 eV for Cd on P (3+), 0.56 eV for P on Sn (+), 1.70 eV for P on Cd (3+), 1.73 eV for As on Cd (3+), 1.80 eV for the P vacancy (3+), 1.20 eV for Cd on P (2+, spin 1/2), 1.89 eV for Cd on As (3+), 1.32 eV for Cd on As (2+, spin 1/2), 3.06 eV for interstitial Sn (4+), 1.57 eV for As on Cd (2+, spin 1/2), 0.79 eV for As on Sn (+), 0.80 eV for Sn on Cd (+, spin 1/2), 2.46 eV for interstitial As (3+), 2.55 eV for interstitial Sn (3+, spin 1/2), 1.81 eV for P on Cd (2+, spin 1/2), 2.81 eV for interstitial P (3+), 0.98 eV for Cd on As (+), 2.00 eV for interstitial Sn (2+), 1.10 eV for Cd on P (+), 2.28 eV for interstitial As (2+, spin 1/2), 2.42 eV for interstitial P (2+, spin 1/2), 1.35 eV for the P vacancy (+), 1.59 eV for the As vacancy (+), 1.70 eV for As on Cd (+), 1.95 eV for interstitial Cd (+, spin 1/2), 2.07 eV for P on Cd (+), 2.40 eV for interstitial P (+), 2.45 eV for interstitial As (+) and 2.99 eV for interstitial Sn (+, spin 1/2). Where a defect costs more at a greater charge, by these energies it never takes that charge with the Fermi level in the gap. Sn on Cd (2+) has 3 P at 2.55 Å and 1 As at 2.62 Å, where Cd had 3 P at 2.56 Å and 1 As at 2.64 Å.", "n-type limit: −0.38 eV, counted from the conduction-band bottom into the gap, and so inside the band. Only with the Fermi level there would Cd on Sn (2−) cost nothing. This is with chemical potentials, counted from the elements at 0 K, of −0.45 eV for Cd, −0.09 eV for Sn, −0.09 eV for As and −0.06 eV for P, in equilibrium with solid CdSnAs₂ from the Materials Project, solid CdSnP₂ from the Materials Project, solid SnAs from the Materials Project and solid CdP₄ from the Materials Project.", "In that growth, with the Fermi level at the conduction-band bottom, the formation energies, in the order in which the acceptors would pin it, are 0.76 eV for Cd on Sn (2−), 1.14 eV for the Cd vacancy (2−), 2.53 eV for the P vacancy (3−), 3.53 eV for the Sn vacancy (4−), 2.65 eV for the As vacancy (3−), 1.97 eV for the As vacancy (2−, spin 1/2), 1.98 eV for the P vacancy (2−, spin 1/2), 3.20 eV for the Sn vacancy (3−, spin 1/2), 1.14 eV for Sn on P (−), 1.14 eV for Sn on As (−), 1.20 eV for the P vacancy (−), 1.27 eV for the As vacancy (−), 3.83 eV for Cd on P (3−), 4.29 eV for Cd on As (3−), 3.26 eV for Cd on P (2−, spin 1/2), 3.32 eV for Cd on As (2−, spin 1/2), 5.62 eV for interstitial P (3−), 6.37 eV for interstitial As (3−), 4.72 eV for interstitial P (2−, spin 1/2), 2.47 eV for Cd on P (−), 2.50 eV for Cd on As (−), 5.12 eV for interstitial As (2−, spin 1/2), 2.64 eV for interstitial P (−) and 2.86 eV for interstitial As (−). Where a defect costs more at a greater charge, by these energies it never takes that charge with the Fermi level in the gap. Cd on Sn (2−) has 3 P at 2.54 Å and 1 As at 2.61 Å, where Sn had 3 P at 2.52 Å and 1 As at 2.60 Å.", "The P vacancy (2+), the As vacancy (3+), the As vacancy (2+), Cd on P (5+), Cd on P (4+), Cd on As (5+) and Cd on As (4+) are left out, since each doesn't hold that charge here, and takes electrons from the valence band or from distant atoms. The P vacancy (4−) is left out, since it doesn't hold that charge here, and gives electrons to the conduction band or to distant atoms. Whether a defect holds a charge was tested only in PBEsol or r²SCAN, so a state that is left out might be held with the Fermi level between r²SCAN's band edge and HSE06's. Both limits lie beyond r²SCAN's own band edges, so such a state could pin the Fermi level sooner. A hole or an electron in a wide orbital that is made of a band's own states is taken to move with that band's edge from r²SCAN to HSE06. The formation energies above include that change, which is 0.43 eV for the P vacancy (+), 0.43 eV for the As vacancy (+), 0.43 eV for interstitial P (3+), 0.16 eV for interstitial Cd (+, spin 1/2), 0.43 eV for interstitial Sn (4+), 0.22 eV for interstitial Sn (3+, spin 1/2), 0.43 eV for Cd on P (3+), 0.22 eV for Cd on P (2+, spin 1/2), 0.43 eV for Cd on As (3+), 0.22 eV for Cd on As (2+, spin 1/2), 0.31 eV for interstitial As (3−), 0.16 eV for Cd on P (2−, spin 1/2) and 0.16 eV for Cd on As (2−, spin 1/2).", "The remaining notes are on the crystal's structure and ground state.", "At its size, the gap in r²SCAN+rVV10 is typically 20 to 40% too narrow, by our tests, and can be under half the real one."]}, "run_times": {"this_property": ["Our DFT code, r²SCAN single point, 2 runs (8 atoms): 12 s (48 k-points) and 27 s (200 k-points) on 4 vCPUs.", "Our DFT code, r²SCAN single point with band energies, 2 runs (8 atoms, 128 k-points): 17 s (bands at 5 k-points) and 34 s (bands at 194 k-points) on 4 vCPUs (Intel Xeon 6975P-C).", "Our DFT code, HSE06 single point (8 atoms, 75 k-points): 68 s on 16 vCPUs (AMD EPYC).", "Our DFT code, r²SCAN single point with band energies (8 atoms, 5×5×5 k-mesh, bands at 4 k-points): 10 s on 4 vCPUs (Intel Xeon 6975P-C).", "Our DFT code, r²SCAN DFPT Γ-point phonons, permittivity and Born charges with their ground state (8 atoms, 200 k-points, further k-points of its own for the field's response): 20 min on 4 vCPUs (Intel Xeon Platinum 8259CL).", "pydefect, finite-size charge corrections, 190 runs: 2 to 5 s each on 4 vCPUs, summing to 11 min.", "Its runs, timed or not, include those on the perfect crystal, and any on an element, but not those behind its hull of competing phases."]}}